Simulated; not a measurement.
{"formula": "LaCu9Si4", "space_group": "I4/mcm", "property": "relaxed structure and formation energy", "method": {"name": "r²SCAN", "program": "dft", "known_error": "On alloys and other crystals with few anions or none in our tests, it missed measured formation enthalpies by 0.05 eV per atom and volumes by 1.5% on average. Its competing phases and elements may have used any of our builds. Put on one zero, their energies agreed within 0.13 meV per atom in nine of ten, but about one magnetic run in fifty ended in another state."}, "notes": ["A learned potential took the relaxation's first steps, and DFT finished it. No distortion of lower symmetry was looked for, except any that an order of spins or orbitals brings, so the crystal may be unstable against one.", "The hull is built from a list of measured and predicted phases of these elements, in the same method. Most of those were relaxed by a learned potential and then loosely by DFT, which in a few left the potential's cell as it was.", "In our tests the cohesive energies of 22 transition metals missed by 0.4 eV per atom on average, and a compound carries its elements' errors in proportion.", "The states at the Fermi level are averaged over about 0.1 eV.", "A label such as Cu1 counts that element's sites, in the structure's order.", "The formation energy is relative to double hcp La, fcc Cu and diamond Si.", "Our list of phases has no other structure of this formula, so none was compared."], "structure": {"cell": {"a": 8.07, "c": 11.522}, "sites": [["La", "4a", 0, 0, 0.25], ["Cu", "4d", 0, 0.5, 0], ["Cu", "16k", 0.0645, 0.2028, 0], ["Cu", "16l", 0.1235, 0.6235, 0.3181], ["Si", "16l", 0.1751, 0.6751, 0.1165]], "relaxed_in": "r²SCAN", "before_relaxation": {"source": "a guess, made by putting other elements into another crystal's structure, and relaxing or resizing it with learned potentials", "space_group": "I4/mcm", "cell": {"a": 8.062, "c": 11.541}, "sites": [["La", "4a", 0, 0, 0.25], ["Cu", "4d", 0, 0.5, 0], ["Cu", "16k", 0.0647, 0.2031, 0], ["Cu", "16l", 0.124, 0.624, 0.318], ["Si", "16l", 0.1747, 0.6747, 0.1166]]}}, "values": {"formation_energy_eV_per_atom": -0.307, "energy_above_hull_meV_per_atom": 0, "cohesive_energy_eV_per_atom": 4.42, "band_gap_eV": 0.0, "states_at_fermi_level_per_eV_per_atom": 0.2, "unenhanced_sommerfeld_coefficient_mJ_per_K2_per_mol_of_atoms": 0.48, "density_g_per_cm3": 7.29, "volume_Å3_per_atom": 13.4, "magnetic_order": "none", "dimensions_of_bonding": 3, "is_polar": false, "nearest_neighbours_Å": {"Cu–Si": 2.4, "Cu–Cu": 2.43, "La–Cu": 3.29}, "neighbours": {"La": "16 Cu (8 at 3.29 and 8 at 3.35 Å) and 8 Si at 3.35 Å", "Cu1": "4 Si at 2.41 Å and 8 Cu (4 at 2.45 and 4 at 2.53 Å) [icosahedron]", "Cu2": "6 Cu at 2.43 to 2.66 Å, 4 Si (2 at 2.50 and 2 at 2.55 Å) and 2 La at 3.35 Å", "Cu3": "4 Si (1 at 2.40, 1 at 2.42 and 2 at 2.56 Å), 6 Cu at 2.53 to 2.82 Å and 2 La at 3.29 Å [1 more Cu at 3.29 Å]", "Si": "9 Cu at 2.40 to 2.56 Å, 1 Si at 2.69 Å and 2 La at 3.35 Å"}, "lowest_mixture_of_other_formulas": [{"formula": "Cu4Si", "space_group": "P2_13", "share_of_atoms": 0.625, "formation_energy_eV_per_atom": -0.081, "structure_is_from": "our own calculations"}, {"formula": "LaCu2Si2", "space_group": "I4/mmm", "share_of_atoms": 0.357, "formation_energy_eV_per_atom": -0.615, "structure_is_from": "the Materials Project"}, {"formula": "Si", "share_of_atoms": 0.018}], "energy_above_that_mixture_meV_per_atom": -36}, "notes_on_the_results": {"notes": ["The relaxed crystal is itself among the listed phases, one built by analogy with a form of LaCo₉Si₄.", "No lower state came from starting with parallel spins."]}, "run_times": {"relaxation_and_ground_state": ["The learned potential PET-MAD, first guess at the structure, which DFT may not use (28 atoms): 11 s on 4 vCPUs (AMD EPYC).", "r²SCAN single point, 2 runs (28 atoms): 33 s (5×5×5 k-mesh, light settings) and 39 s (3×3×3 k-mesh, spin-polarised) on 4 vCPUs (Intel Xeon).", "r²SCAN single point, 3 runs (28 atoms): from 8 s (5×5×5 k-mesh, spin-polarised, light settings) to 21 s (6×6×6 k-mesh) on 16 vCPUs, summing to 48 s.", "r²SCAN relaxation (28 atoms, 5×5×5 k-mesh, 4 steps): 10 s on 16 vCPUs (AMD EPYC).", "r²SCAN single point with band energies (28 atoms, 5×5×5 k-mesh, bands at 59 k-points): 14 s on 16 vCPUs (AMD EPYC).", "Together these used 25 vCPU-minutes."]}}